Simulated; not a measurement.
{"step": "CH3CH(CH3)OH* → CH3CH(CH3)O* + H*", "covered_by": "(EtCp)*, 4 in the cell, or 2.3 a nm²", "abbreviations": {"EtCp": "ethylcyclopentadienyl, C7H9"}, "face": "Mo(110)", "about": "Part of a network of reactions for the thermal atomic layer deposition of Mo on itself. The slab was cut from the crystal at rev-vdW-DF2's lattice (a = 3.149 Å), and is 6.7 Å thick, with its lowest 50% of atoms held. In rev-vdW-DF2's tests of this slab with Cl, CO and an adatom, a finer k-mesh than the energies' moved an energy of adsorption by up to 0.03 eV (1.5%), a wider cell (where the site was the same) by 0.02 eV (0.8%), and more held layers by 0.02 eV (0.9%), where the percentages are of those energies' mean size. ", "method": "Plane-wave PAW DFT in our DFT code. rev-vdW-DF2 made the structures and vibrations, from starts that learned potentials proposed, and r²SCAN+rVV10, optB88-vdW and RPBE are single points on those structures. optB88-vdW is close kin to rev-vdW-DF2, so their agreement shows little. RPBE has no dispersion, so it binds large fragments too weakly, to the slab and to each other. A star marks what is adsorbed. Energies are electronic, with no zero-point energy unless they say so. PET-MAD ran with D3 dispersion. The slab is Mo100, with its lowest 50 atoms held, in a cell of 1.75 nm² by 25 Å, with a dipole correction. Its k-mesh is 2×2 shifted for structures and 3×3 for energies, which are extrapolated from a Gaussian smearing of 0.2 eV. Each energy had a search for lower electronic states. rev-vdW-DF2's also tested for a magnet, and the other methods have spin only where it found one. In a bond or a structure the slab's atoms are marked (s) and the layer's (l), and z is from the slab's highest atom under the layer alone. Atoms count as bonded within 1.22 times the sum of their covalent radii plus 0.1 Å, and hollows of different stacking aren't told apart. Wavenumbers are with the slab held still, so by the reduced mass the stretch of a bond to one of its atoms is too low, by up to about half where that atom is much the lighter. The layer is held still too, so the stretch of a heavy atom's bond to one of its light atoms can be several times too low. The layer's copies are spectators, and whatever the equation names is added to them. Every structure has that same count, which stay whole on the slab but are arranged anew, and its energy is taken against the layer alone, as its own search arranged it, which needn't be the lowest way. What is added can squeeze the spectators into the rest of a small cell, which can cost more than on a wide face at this coverage. Only a metal atom that is added, bare or in a complex, may bond to spectators, and not if one of its ligands is their like. Any other bond to one counts as another species, and so as another step. Whether such a layer would form, or last at a process's temperature, isn't tested here. Each reactant and product is at its lowest found, in a cell of its own with the whole layer.", "the_layer_alone_in_rev-vdW-DF2": {"copies_by_their_bonds": {"C to 1 Mo; C to 2 Mo (×4)": 3, "C to 1 Mo (×2); C to 2 Mo; C to 3 Mo (×2)": 1}}, "search": "The learned potential PET-MAD began 18 scans and 40 guesses with the bonds half made, tried tops in 64 further arrangements of the spectators, and refined the lowest. DFT tried 3 of its lowest paths, and a lower one may exist. Moves between sites, of the spectators too, are taken to be faster than the step.", "known_errors": ["Against 15 barriers of small molecules on Ru, Rh, Ir and NiAl, derived from measurements (three are those of functionals that match molecular beams, one of them RPBE), the mean absolute error was 0.41 eV (46% of the mean size) in rev-vdW-DF2, 0.50 (55%) in r²SCAN+rVV10, 0.35 (39%) in optB88-vdW and 0.16 (18%) in RPBE. On average rev-vdW-DF2 put the 7 from the gas 0.56 eV (77%) too low, the 5 splittings on the surface 0.29 eV (31%) too low and the 3 recombinations 0.28 eV (22%) too high. In rev-vdW-DF2, 29 differences between them of over 0.2 eV (0.87 on average) were 58% off, and 86% had the right sign. So rev-vdW-DF2 missed our pass mark (0.2 eV and 25%, with differences under 50% off and 85% right in sign). RPBE met it. Trends between faces are barely tested. No measured case had a halogen, a precursor or a large ligand, or was on Mo or a silicide.", "That check is of clean faces. Among spectators only two values were checked, water's binding among O on Ru and CO's barrier to burning among O on Rh (with 0.44 of a layer, against the measured 0.5), and the mean absolute error was 0.18 eV (20% of the mean size) in rev-vdW-DF2, 0.33 (37%) in r²SCAN+rVV10, 0.18 (21%) in optB88-vdW and 0.27 (30%) in RPBE. These are too few for a pass.", "A lower arrangement may exist. A fragment that is no step's reactant has seldom had such a start.", "Of 161 random states and tops on covered faces, a search twice as long from another seed found one lower by over 0.1 eV for 29 (18%), by 1.12 eV at most, and only a higher one for 25. It found one for 1 of the 2 that had none.", "In 14 random cases with no spin in the narrower cells, VASP's r²SCAN+rVV10 gave the saddles' heights over their two ends within 0.008 eV of this program's on average (1.0% of their mean size), and 0.04 eV at worst."], "outcome": "The top is a saddle that was converged on DFT's forces, with a negative curvature along its mode. DFT relaxations from its two sides gave the structures before and after it. Those could stop at 0.05 eV/Å, so either may be a shelf and no true minimum.", "top_above_the_reactants_eV": {"covered": {"rev-vdW-DF2": 0.27, "r²SCAN+rVV10": 0.3, "optB88-vdW": 0.32, "RPBE": 0.58, "range": "0.31 eV, 84% of their mean size (0.05 eV without RPBE)"}, "clean": {"rev-vdW-DF2": 0.28, "r²SCAN+rVV10": 0.29, "optB88-vdW": 0.3, "RPBE": 0.37}}, "top_above_the_free_molecule_eV": {"covered": {"rev-vdW-DF2": -0.35, "r²SCAN+rVV10": -0.47, "optB88-vdW": -0.44, "RPBE": 1.03, "range": "1.50 eV, 262% of their mean size (0.12 eV without RPBE)", "signs": "differ, but only by RPBE's"}, "clean": {"rev-vdW-DF2": -0.75, "r²SCAN+rVV10": -0.9, "optB88-vdW": -0.78, "RPBE": 0.24}}, "rise_of_the_top_from_the_clean_face_eV": {"rev-vdW-DF2": 0.4, "r²SCAN+rVV10": 0.43, "optB88-vdW": 0.34, "RPBE": 0.8, "range": "0.46 eV, 93% of their mean size (0.09 eV without RPBE)", "signs": "agree"}, "rates": {"about": "By transition-state theory, at kT/h over the highest in free energy of the top and the two sides, with no tunnelling, diffusion or count of equivalent paths. Where two fragments meet, a constant is per site, and is to be multiplied by both coverages. The adsorbate's atoms vibrate harmonically on a rigid slab, with imaginary modes and those under 50 cm⁻¹ raised to that, which understates the entropy of what is loosely bound. They leave out the layer's own vibrations and the entropy of its arrangements. The products apart have no energy here, so no rise to them is counted.", "°C": [200, 300, 400], "forward": {"rev-vdW-DF2_zero_point_change_to_the_top_eV": -0.19, "rev-vdW-DF2_prefactor_over_the_top_at_300_°C_per_s": "4.9e+12", "log10_rate_constant_per_s": {"rev-vdW-DF2": [11.8, 12.0, 12.1], "r²SCAN+rVV10": [11.5, 11.7, 11.9], "optB88-vdW": [11.2, 11.5, 11.7], "RPBE": [8.5, 9.3, 9.8], "range": [3.3, 2.7, 2.3], "range_without_RPBE": [0.6, 0.5, 0.4]}}, "from_the_gas": {"about": "Of an ideal gas that is trapped at every collision, and then either leaves or takes this step, on 15 sites a nm². It assumes a free way to where the path begins, which may be a ready hole in the layer, so the real chance may be orders of magnitude lower.", "collisions_per_site_and_s_at_10_Pa": [10000.0, 9500.0, 8700.0], "log10_chance_per_collision_if_the_way_in_is_free": {"rev-vdW-DF2": [-0.2, -0.6, -1.0], "r²SCAN+rVV10": [0.0, -0.1, -0.3], "optB88-vdW": [0.0, -0.2, -0.5], "RPBE": [-14.4, -12.6, -11.3], "range": [14.4, 12.5, 11.0], "range_without_RPBE": [0.2, 0.5, 0.7]}}}, "in_rev-vdW-DF2": {"apart": {"CH3CH(CH3)OH*": "O to 1 Mo", "H*": "H to 3 Mo"}, "along_the_path": {"before": {"eV_against_the_top_on_the_structures_mesh": -0.12, "parting_O11–H12_Å": 1.0, "bonded": "O to 1 Mo"}, "top": {"eV_against_the_top_on_the_structures_mesh": 0.0, "parting_O11–H12_Å": 1.19, "bonded": "O to 2 Mo"}, "after": {"eV_against_the_top_on_the_structures_mesh": -1.55, "parting_O11–H12_Å": 3.01, "bonded": "O to 3 Mo; H to 3 Mo"}}, "at_the_top": {"bonds_to_the_slab_Å": {"O11–Mo(s)": [2.27, 2.48]}, "own_bonds_Å": {"C1–C5": 1.52, "C5–C7": 1.52, "C5–O11": 1.47, "O11–H12": 1.19}, "bader_charge_e": -0.37, "bader_charges_e": {"C1": 0.02, "C5": 0.44, "C7": 0.02, "O11": -1.09}, "work_function_eV": {"the_layer_alone": 3.34, "with_it": 3.23}, "wavenumbers_cm-1": "1111i 68 93 119 146 174 197 266 296 379 428 503 705 765 882 906 919 1077 1119 1145 1207 1312 1339 1345 1361 1423 1431 1435 1452 2915 2929 2936 2995 3002 3007 3015", "to_the_nearest_spectators_Å": ["H6–H(l) 1.84", "H3–H(l) 2.13", "H4–H(l) 2.32"], "structure_Å": "C1 0.00 0.00 3.80; H2 -0.17 0.53 4.75; H3 0.08 -1.07 4.02; H4 -0.88 0.16 3.16; C5 1.25 0.54 3.13; H6 1.15 1.63 3.03; C7 2.53 0.19 3.87; H8 3.42 0.58 3.35; H9 2.64 -0.91 3.97; H10 2.51 0.62 4.89; O11 1.35 0.05 1.75; H12 2.04 -0.87 1.45; Mo(s) 0.14 0.56 -0.11; Mo(s) 2.90 0.47 -0.15; H(l) 2.68 2.47 2.47; H(l) -0.03 -2.23 2.24; H(l) -1.45 2.30 2.47"}}, "notes": ["Some of the clean face's values are from a cell of another width.", "In RPBE the reactant lies above the free molecule at this structure, so barriers and rates from that state mean little there."], "doubts": ["The barrier to getting through the layer from the gas has no estimate here, and may be what limits this step."], "run_times": ["a search for a fragment's layers with the learned potential PET-MAD (244 atoms): 8,285 s on 16 vCPUs (AMD EPYC).", "anneals by molecular dynamics, and relaxations with a learned potential, and not DFT (164 atoms): 132 s on one shared H100.", "relaxations with a learned potential, and not DFT (164 atoms): 2 s on one shared H100.", "rev-vdW-DF2 relaxation of a slab in our DFT code, 4 runs (164 atoms): 325 to 925 s each on 16 vCPUs (AMD EPYC).", "a run of our DFT code that needed more memory, 2 runs (164 to 176 atoms): 347 to 405 s each on 16 vCPUs (AMD EPYC).", "rev-vdW-DF2 single point on a slab in our DFT code, with a search for lower electronic states, 2 runs (164 to 176 atoms): 287 to 299 s each on 32 vCPUs (AMD EPYC).", "a search for a fragment's poses with the learned potential PET-MAD (112 atoms): 596 s on 16 vCPUs (AMD EPYC).", "a search for a step's saddles with the learned potential PET-MAD, 2 runs (112 to 176 atoms): 1,773 to 2,062 s each on 16 vCPUs (AMD EPYC, Intel Xeon).", "a search for a fragment's poses among spectators with the learned potential PET-MAD (176 atoms): 898 s on 16 vCPUs (Intel Xeon).", "rev-vdW-DF2 search for a saddle and its ends in our DFT code, with the learned potential PET-MAD choosing the steps (176 atoms): 9,138 s on 16 vCPUs (Intel Xeon).", "rev-vdW-DF2 single point on a slab in our DFT code, with a search for lower electronic states, 2 runs (164 atoms): 218 to 1,869 s each on 16 vCPUs (Intel Xeon).", "r²SCAN+rVV10 single point on a slab in our DFT code, with a search for lower electronic states, 2 runs (164 to 176 atoms): 633 to 642 s each on 16 vCPUs (Intel Xeon).", "optB88-vdW single point on a slab in our DFT code, with a search for lower electronic states, 2 runs (164 to 176 atoms): 138 to 264 s each on 16 vCPUs (AMD EPYC, Intel Xeon).", "RPBE single point on a slab in our DFT code, with a search for lower electronic states, 2 runs (164 to 176 atoms): 108 to 348 s each on 16 vCPUs (AMD EPYC, Intel Xeon).", "rev-vdW-DF2 force constants of an adsorbate by finite differences in our DFT code, 2 runs (176 atoms): 1,681 to 1,989 s each on 16 vCPUs (AMD EPYC, Intel Xeon)."]}